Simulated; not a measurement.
{"material": "amorphous Zr₀.₉Si₀.₁O₂ on monolayer MoS₂", "family": "amorphous insulators on monolayer channels", "design": {"channel": "MoS2", "host": "Zr", "guest": "Si", "share": 0.1, "nitrogen": 0}, "what": "one periodic stack of amorphous Zr₀.₉Si₀.₁O₂ and monolayer MoS₂, with two interfaces", "formula": "Mo12Zr33H8O78S24Si4", "method": "A stack is periodic, with one perfect trigonal prismatic sheet of 12 formula units between the two faces of a film of the insulator. The film was melted and quenched alone by the learned potential PET-MAD, with every mass set to 25 u, and four hydrogens on each face, which extra anions balance (two H₂O in an oxide). Restraints kept it within 21 Å, the anions apart, and each hydrogen on an anion near its face. That potential, with D3's dispersion, laid the sheet on the film and set the stack's height. Then r²SCAN+rVV10 relaxed its atoms for up to about eight steps at Γ, and r²SCAN at one other k-point lined up the sheet and the film's middle by the potentials at their atoms. The insulator's edges are medians over 6 cells of the glass alone, which PET-MAD quenched and r²SCAN relaxed. They are from PBE0 with 1/ε∞ of exact exchange, in one snapshot of PET-MAD's zero-point and 300 K vibrations. The sheet is cut from the 2H crystal, as r²SCAN+rVV10 relaxes that. Its edges are the free sheet's in HSE06, each moved as spin–orbit coupling moves r²SCAN's. The code is our DFT code, but for the crystal, the spin–orbit shifts and the glass's ε∞, which are VASP's.", "check_against_measurements": {"summary": "This method failed its check, against 20 barriers for holes by photoemission on MoS₂ and WS₂ of one or more layers. A change of insulator was 1.31 eV off (root mean square), where 0.5 was allowed and predicting no change gives 1.28. The values were 1.0 eV off, and the worst, one each of TiO₂ and ZnO, 2.5 eV. Three changes of channel on silica were 0.95 eV off, against 0.57. Six conduction edges by internal photoemission were from 0.4 eV too low to 1.4 eV too high. These figures are from before hydrogen was tethered to the anions in the melt. The channel's gap, which the barrier for electrons subtracts, is unchecked, as are the density, the permittivity and the bonds.", "properties": {}}, "caveats": ["The barriers rest on the dipoles of the film's faces, which the potential and the assumed amount of hydrogen set, and the standard errors leave that out. The potential feels no long-range field, and nothing keeps a film unpolarised. So a stack's barriers are for the film's middle, between faces whose own can differ by 2 eV. An insulator that is grown on a sheet may meet it quite differently, and its screening of the sheet's gap isn't included.", "A stack has a gap if r²SCAN gives it over 0.3 eV at its one k-point. The others are averaged in, and the mean is unsound if they are the majority.", "By our own rule, a cell is partly crystallised if its cations' strongest Bragg peak is over half a perfect crystal's. Glassy ones have 0.15 to 0.4 of it, and some lie between.", "The hybrid's gaps of these glasses can miss those of real films by about 2 eV either way. Silica's is 9.9 eV against a measured 8.9 (Afanas'ev and Stesmans, 2000).", "The quick quench leaves defects in some films, such as molecules of water, or silicon with under four anions."], "against_photoemission": "This very pair wasn't compared. In the check's ZrO₂ on monolayer MoS₂, the barrier for holes is 1.51 eV below one group's measured value. In the check's ZrO₂ on multilayer MoS₂, the barrier for holes is 0.23 eV above one group's measured value. Those two groups' measurements conflict by about 1.7 eV, once the calculated change with thickness is allowed for. This design may miss by another amount.", "this_stack": {"electron_barrier_ev": 2.275, "hole_barrier_ev": 1.336, "r2scan_gap_at_one_k_point_ev": 2.096}, "mean_of_all_stacks": {"electron_barrier_ev": 1.782, "hole_barrier_ev": 1.828, "percent_with_a_gap": 100.0}, "partly_crystallised": false, "strongest_bragg_peak_of_the_cations": 0.275, "closest_pair_across_without_hydrogen": {"atoms": "S–O", "angstrom": 2.96}, "hydrogens_on_no_anion": 0, "oxygens_with_two_or_more_hydrogens": 1, "silicons_with_under_four_anions": 0, "quench_ps": 14.1, "structure_from_learned_potential": {"lattice_angstrom": [[11.0, 0.0, 0.0], [-5.5, 9.526, 0.0], [0.0, 0.0, 24.557]], "sites_fractional": [["Mo", 0.1775, 0.6632, 0.0624], ["S", 0.8436, 0.3303, 0.9997], ["S", 0.8459, 0.331, 0.1265], ["Mo", 0.3441, 0.9966, 0.0629], ["S", 0.0106, 0.6629, 0.9995], ["S", 0.0123, 0.6642, 0.1262], ["Mo", 0.1759, 0.1629, 0.0627], ["S", 0.844, 0.8296, 0.9996], ["S", 0.845, 0.8303, 0.1253], ["Mo", 0.3432, 0.4964, 0.0627], ["S", 0.0096, 0.163, 0.999], ["S", 0.0092, 0.1644, 0.1254], ["Mo", 0.5108, 0.83, 0.0632], ["S", 0.1782, 0.4975, 0.9987], ["S", 0.1771, 0.4969, 0.1257], ["Mo", 0.5111, 0.3303, 0.0632], ["S", 0.1773, 0.9963, 0.9995], ["S", 0.1769, 0.9969, 0.1261], ["Mo", 0.6777, 0.6627, 0.0634], ["S", 0.3435, 0.3295, 0.9997], ["S", 0.343, 0.3304, 0.1261], ["Mo", 0.8442, 0.9972, 0.0628], ["S", 0.512, 0.663, 0.0002], ["S", 0.5097, 0.6627, 0.1263], ["Mo", 0.6788, 0.1643, 0.0637], ["S", 0.3448, 0.8308, 0.9992], ["S", 0.3432, 0.8297, 0.1262], ["Mo", 0.8456, 0.4969, 0.0635], ["S", 0.5131, 0.1645, 0.0004], ["S", 0.5105, 0.1637, 0.1265], ["Mo", 0.0113, 0.8296, 0.0627], ["S", 0.6801, 0.4973, 0.0006], ["S", 0.678, 0.4965, 0.1269], ["Mo", 0.0108, 0.3306, 0.0622], ["S", 0.6779, 0.9973, 0.0005], ["S", 0.678, 0.9969, 0.1264], ["O", 0.4043, 0.8258, 0.5288], ["O", 0.1027, 0.131, 0.343], ["O", 0.0795, 0.9654, 0.8534], ["O", 0.7619, 0.0053, 0.3353], ["O", 0.5957, 0.0998, 0.3672], ["Zr", 0.5156, 0.2709, 0.8503], ["Zr", 0.861, 0.4964, 0.8015], ["O", 0.2687, 0.773, 0.8495], ["Zr", 0.9919, 0.3128, 0.4723], ["Zr", 0.0765, 0.9565, 0.6941], ["O", 0.4606, 0.6916, 0.8776], ["O", 0.9677, 0.2946, 0.2861], ["Zr", 0.9684, 0.5605, 0.5524], ["O", 0.695, 0.9338, 0.6608], ["Zr", 0.5238, 0.9297, 0.5972], ["O", 0.3454, 0.2402, 0.7967], ["O", 0.539, 0.9575, 0.2524], ["Zr", 0.4643, 0.4137, 0.7415], ["O", 0.3459, 0.3618, 0.677], ["O", 0.8586, 0.6502, 0.5322], ["O", 0.551, 0.6118, 0.7005], ["O", 0.3089, 0.4528, 0.3756], ["O", 0.8682, 0.1001, 0.4689], ["O", 0.6523, 0.4913, 0.7953], ["Zr", 0.6723, 0.0665, 0.8067], ["O", 0.6556, 0.1382, 0.732], ["Zr", 0.2786, 0.6099, 0.821], ["O", 0.4851, 0.3609, 0.3819], ["O", 0.9364, 0.0182, 0.5618], ["Zr", 0.6634, 0.6117, 0.4967], ["O", 0.907, 0.2567, 0.6834], ["Zr", 0.8606, 0.0954, 0.6274], ["O", 0.1473, 0.4794, 0.6497], ["Zr", 0.5113, 0.7789, 0.7068], ["O", 0.4386, 0.917, 0.6772], ["O", 0.2728, 0.3933, 0.5799], ["O", 0.4704, 0.315, 0.5962], ["O", 0.8908, 0.4651, 0.725], ["Zr", 0.9938, 0.8596, 0.5505], ["O", 0.1699, 0.3061, 0.8745], ["O", 0.7884, 0.4158, 0.5996], ["O", 0.9659, 0.9491, 0.7659], ["Zr", 0.2672, 0.2021, 0.6106], ["O", 0.8951, 0.1362, 0.8268], ["O", 0.3358, 0.7767, 0.3451], ["Zr", 0.2659, 0.9472, 0.8369], ["O", 0.7876, 0.8306, 0.4933], ["O", 0.1778, 0.5656, 0.5533], ["O", 0.5393, 0.437, 0.8938], ["O", 0.9557, 0.7081, 0.8097], ["O", 0.984, 0.8265, 0.6368], ["Si", 0.8157, 0.981, 0.5141], ["O", 0.8938, 0.9066, 0.2505], ["O", 0.3742, 0.107, 0.8908], ["O", 0.5937, 0.8751, 0.7774], ["O", 0.525, 0.3786, 0.4906], ["O", 0.7835, 0.7825, 0.847], ["O", 0.0896, 0.8998, 0.4739], ["O", 0.2226, 0.9422, 0.7557], ["Zr", 0.5735, 0.2445, 0.4187], ["O", 0.0525, 0.652, 0.3628], ["Zr", 0.3529, 0.3698, 0.4463], ["O", 0.3463, 0.4141, 0.2756], ["O", 0.7225, 0.3064, 0.837], ["O", 0.6238, 0.6022, 0.5758], ["O", 0.052, 0.1087, 0.6566], ["Zr", 0.5884, 0.6067, 0.8514], ["Zr", 0.2898, 0.9388, 0.5083], ["O", 0.5995, 0.997, 0.8822], ["Zr", 0.4277, 0.0684, 0.72], ["O", 0.7158, 0.6111, 0.3141], ["O", 0.4533, 0.0597, 0.564], ["Zr", 0.1491, 0.3128, 0.3175], ["O", 0.121, 0.7674, 0.5562], ["O", 0.1353, 0.3049, 0.7581], ["Zr", 0.8291, 0.2227, 0.3437], ["O", 0.4736, 0.6056, 0.4729], ["Zr", 0.4675, 0.5365, 0.623], ["O", 0.5684, 0.7354, 0.3298], ["Zr", 0.3117, 0.6438, 0.4868], ["Si", 0.1458, 0.4271, 0.5884], ["Si", 0.2086, 0.7755, 0.3781], ["O", 0.2039, 0.0429, 0.5588], ["Zr", 0.117, 0.1728, 0.8136], ["Zr", 0.7889, 0.8355, 0.3198], ["Zr", 0.4857, 0.5133, 0.3295], ["O", 0.6741, 0.1524, 0.6172], ["O", 0.9602, 0.4728, 0.4827], ["O", 0.6872, 0.2572, 0.4836], ["Zr", 0.5362, 0.912, 0.3281], ["O", 0.9974, 0.3009, 0.3904], ["O", 0.4219, 0.5263, 0.8014], ["O", 0.2442, 0.7567, 0.4431], ["O", 0.298, 0.6401, 0.7427], ["O", 0.7687, 0.3699, 0.3631], ["O", 0.1215, 0.1895, 0.2373], ["O", 0.9163, 0.8315, 0.3743], ["O", 0.1991, 0.1824, 0.4476], ["O", 0.402, 0.0846, 0.4524], ["O", 0.0579, 0.4955, 0.8068], ["O", 0.4688, 0.068, 0.8025], ["O", 0.2195, 0.9265, 0.3686], ["O", 0.9946, 0.2984, 0.5677], ["Si", 0.937, 0.8452, 0.8197], ["Zr", 0.6027, 0.2682, 0.5544], ["Zr", 0.7387, 0.2997, 0.6765], ["O", 0.453, 0.7131, 0.6234], ["O", 0.5533, 0.292, 0.7077], ["Zr", 0.8451, 0.5824, 0.3671], ["O", 0.748, 0.5679, 0.4323], ["O", 0.7002, 0.9849, 0.5533], ["O", 0.2, 0.4249, 0.4744], ["O", 0.2818, 0.0798, 0.6693], ["Zr", 0.0695, 0.4248, 0.7235], ["Zr", 0.1081, 0.001, 0.4018], ["H", 0.8858, 0.8588, 0.2167], ["H", 0.0469, 0.0912, 0.2418], ["H", 0.5827, 0.9723, 0.2173], ["H", 0.2078, 0.19, 0.2303], ["H", 0.5494, 0.0248, 0.9066], ["H", 0.9108, 0.1919, 0.8593], ["H", 0.4991, 0.7909, 0.8867], ["H", 0.2056, 0.3033, 0.9102]]}, "structure_after_r2scan": {"lattice_angstrom": [[11.0, 0.0, 0.0], [-5.5, 9.526, 0.0], [0.0, 0.0, 24.557]], "sites_fractional": [["Mo", 0.2126, 0.6197, 0.0599], ["S", 0.8787, 0.2858, 0.9959], ["S", 0.8797, 0.2852, 0.1236], ["Mo", 0.3787, 0.9527, 0.0602], ["S", 0.0453, 0.6186, 0.9962], ["S", 0.046, 0.619, 0.1236], ["Mo", 0.2119, 0.1185, 0.0592], ["S", 0.8789, 0.7845, 0.9959], ["S", 0.879, 0.786, 0.1229], ["Mo", 0.3792, 0.4525, 0.0601], ["S", 0.0454, 0.1189, 0.9951], ["S", 0.0439, 0.1171, 0.1216], ["Mo", 0.5456, 0.7864, 0.06], ["S", 0.2132, 0.4532, 0.9965], ["S", 0.2117, 0.452, 0.1234], ["Mo", 0.5453, 0.2864, 0.0602], ["S", 0.2118, 0.9509, 0.9961], ["S", 0.2118, 0.9527, 0.1236], ["Mo", 0.7124, 0.6186, 0.0601], ["S", 0.3785, 0.286, 0.9965], ["S", 0.3774, 0.285, 0.1237], ["Mo", 0.878, 0.9517, 0.0588], ["S", 0.5468, 0.6201, 0.9969], ["S", 0.5458, 0.6194, 0.1237], ["Mo", 0.7127, 0.1193, 0.0598], ["S", 0.3791, 0.787, 0.9966], ["S", 0.3788, 0.786, 0.1238], ["Mo", 0.8791, 0.4519, 0.0602], ["S", 0.5459, 0.1204, 0.9972], ["S", 0.5461, 0.1197, 0.1236], ["Mo", 0.0458, 0.7854, 0.0599], ["S", 0.7132, 0.4521, 0.9967], ["S", 0.7125, 0.4524, 0.1239], ["Mo", 0.0454, 0.2855, 0.0594], ["S", 0.7114, 0.9523, 0.9958], ["S", 0.7128, 0.9528, 0.1233], ["O", 0.3923, 0.835, 0.5298], ["O", 0.0842, 0.1425, 0.3425], ["O", 0.0799, 0.9851, 0.8548], ["O", 0.7453, 0.0205, 0.3342], ["O", 0.5817, 0.1152, 0.3696], ["Zr", 0.5136, 0.2822, 0.8513], ["Zr", 0.8595, 0.5119, 0.8032], ["O", 0.2656, 0.7793, 0.8493], ["Zr", 0.9809, 0.3197, 0.4731], ["Zr", 0.0686, 0.965, 0.6956], ["O", 0.4531, 0.6935, 0.8817], ["O", 0.95, 0.3111, 0.2874], ["Zr", 0.9563, 0.5688, 0.5526], ["O", 0.6865, 0.9435, 0.6629], ["Zr", 0.5113, 0.9373, 0.5986], ["O", 0.3385, 0.2572, 0.8004], ["O", 0.5258, 0.9776, 0.2525], ["Zr", 0.4635, 0.4289, 0.7423], ["O", 0.3406, 0.3721, 0.6784], ["O", 0.8449, 0.6576, 0.5332], ["O", 0.5456, 0.6223, 0.6999], ["O", 0.2916, 0.4679, 0.3762], ["O", 0.8552, 0.1063, 0.4693], ["O", 0.6507, 0.5071, 0.7958], ["Zr", 0.6674, 0.0752, 0.8076], ["O", 0.6501, 0.1479, 0.7336], ["Zr", 0.2711, 0.6081, 0.8243], ["O", 0.4694, 0.3773, 0.3826], ["O", 0.926, 0.0274, 0.5628], ["Zr", 0.6478, 0.6185, 0.4981], ["O", 0.8995, 0.2687, 0.6834], ["Zr", 0.8527, 0.1046, 0.6294], ["O", 0.1423, 0.4878, 0.6508], ["Zr", 0.5032, 0.7868, 0.7083], ["O", 0.4289, 0.9232, 0.6794], ["O", 0.2608, 0.3996, 0.5802], ["O", 0.4596, 0.324, 0.5962], ["O", 0.8853, 0.4791, 0.7261], ["Zr", 0.9804, 0.8671, 0.5514], ["O", 0.1795, 0.3722, 0.8643], ["O", 0.7812, 0.4242, 0.6014], ["O", 0.9619, 0.963, 0.7676], ["Zr", 0.2564, 0.2098, 0.612], ["O", 0.8926, 0.1545, 0.8292], ["O", 0.3194, 0.7943, 0.3448], ["Zr", 0.2617, 0.9542, 0.8384], ["O", 0.7704, 0.8383, 0.4957], ["O", 0.1665, 0.575, 0.5549], ["O", 0.5436, 0.4493, 0.8949], ["O", 0.9566, 0.7257, 0.8123], ["O", 0.9753, 0.8362, 0.6379], ["Si", 0.8036, 0.9905, 0.5159], ["O", 0.8698, 0.9141, 0.2471], ["O", 0.3767, 0.1169, 0.8924], ["O", 0.5857, 0.8825, 0.7789], ["O", 0.5086, 0.3921, 0.4899], ["O", 0.7832, 0.7988, 0.8499], ["O", 0.075, 0.9141, 0.475], ["O", 0.2187, 0.9547, 0.7578], ["Zr", 0.561, 0.2649, 0.4209], ["O", 0.0373, 0.6678, 0.3644], ["Zr", 0.3375, 0.3829, 0.4469], ["O", 0.3278, 0.4244, 0.2765], ["O", 0.7185, 0.32, 0.8373], ["O", 0.6131, 0.6112, 0.5774], ["O", 0.0431, 0.1165, 0.6577], ["Zr", 0.5898, 0.6205, 0.8532], ["Zr", 0.278, 0.9515, 0.5087], ["O", 0.5955, 0.0113, 0.8837], ["Zr", 0.4219, 0.0781, 0.7207], ["O", 0.6977, 0.6266, 0.3149], ["O", 0.4399, 0.0655, 0.5657], ["Zr", 0.1305, 0.3261, 0.3185], ["O", 0.1085, 0.7761, 0.5552], ["O", 0.1243, 0.308, 0.7564], ["Zr", 0.8109, 0.2382, 0.3448], ["O", 0.4592, 0.6172, 0.4741], ["Zr", 0.455, 0.5449, 0.6236], ["O", 0.552, 0.7521, 0.3304], ["Zr", 0.2981, 0.6564, 0.4873], ["Si", 0.135, 0.4356, 0.589], ["Si", 0.1937, 0.7922, 0.3794], ["O", 0.1922, 0.051, 0.5603], ["Zr", 0.12, 0.1964, 0.8157], ["Zr", 0.7713, 0.8502, 0.3186], ["Zr", 0.4675, 0.5283, 0.3299], ["O", 0.6553, 0.1617, 0.6201], ["O", 0.9505, 0.4807, 0.4834], ["O", 0.6742, 0.2742, 0.4861], ["Zr", 0.5207, 0.9294, 0.3291], ["O", 0.9795, 0.3103, 0.3914], ["O", 0.4267, 0.544, 0.8015], ["O", 0.2322, 0.7737, 0.4438], ["O", 0.2858, 0.6366, 0.7445], ["O", 0.7521, 0.3859, 0.3638], ["O", 0.0997, 0.2096, 0.2365], ["O", 0.8983, 0.8444, 0.3734], ["O", 0.1782, 0.1966, 0.4484], ["O", 0.3906, 0.1024, 0.4546], ["O", 0.048, 0.5035, 0.8073], ["O", 0.4634, 0.078, 0.8033], ["O", 0.2027, 0.9429, 0.3709], ["O", 0.9834, 0.3064, 0.5689], ["Si", 0.9368, 0.8627, 0.8219], ["Zr", 0.5923, 0.2734, 0.5584], ["Zr", 0.7334, 0.3125, 0.6786], ["O", 0.4418, 0.7224, 0.6247], ["O", 0.5469, 0.3027, 0.7103], ["Zr", 0.8301, 0.5998, 0.3671], ["O", 0.7347, 0.5788, 0.4333], ["O", 0.6923, 0.0009, 0.5559], ["O", 0.1878, 0.4379, 0.4757], ["O", 0.274, 0.0887, 0.6706], ["Zr", 0.0646, 0.4387, 0.7245], ["Zr", 0.0877, 0.0146, 0.4031], ["H", 0.867, 0.8599, 0.2158], ["H", 0.0291, 0.1098, 0.2401], ["H", 0.5963, 0.0123, 0.2247], ["H", 0.1891, 0.2163, 0.2291], ["H", 0.5314, 0.0309, 0.9034], ["H", 0.9099, 0.2252, 0.8564], ["H", 0.4887, 0.7922, 0.8905], ["H", 0.2018, 0.3762, 0.9027]]}, "definitions": "The barrier for holes is the channel's valence edge less the insulator's, and that for electrons is the insulator's conduction edge less the channel's. By our own rule, the glass's valence edge passes over one filled level for every 20 anions, which in oxides usually puts it 0.2 to 0.7 eV under the highest, and with nitrogen can put it further. Its conduction edge passes over up to as many empty levels that are spread over fewer than ten atoms.", "run_times": ["r²SCAN and HSE06 on the channel in our DFT code, 2 runs (3 to 12 atoms): 8 to 30 s each on 16 vCPUs (AMD EPYC, Intel Xeon).", "melt, quench and vibrations of the glass with PET-MAD, 6 runs (99 atoms): 1,009 to 1,249 s each on 4 vCPUs (Intel Xeon).", "r²SCAN relaxation of the glass in our DFT code, 6 runs (99 atoms): 98 to 351 s each on 16 vCPUs (AMD EPYC, Intel Xeon).", "levels of the glass in our DFT code, once with HSE06 and twice with dielectric-dependent PBE0, 6 runs (99 atoms): 183 to 368 s each on 16 vCPUs (AMD EPYC).", "melt and quench of the film with PET-MAD, 16 runs (123 atoms): 1,449 to 3,021 s each on 4 vCPUs (AMD EPYC).", "relaxation of the sheet on the film with PET-MAD and D3, 16 runs (159 atoms): 525 to 698 s each on 4 vCPUs (AMD EPYC).", "r²SCAN+rVV10 relaxation of the stack in our DFT code, 16 runs (159 atoms): 65 to 202 s each on 16 vCPUs (AMD EPYC, Intel Xeon)."]}